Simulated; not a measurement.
{"material": "amorphous SiO₂/largely crystalline HfO₂ with an oxide layer of 75% W and 25% Sr", "family": "dipole layers between amorphous silica and largely crystalline hafnia", "design": {"dopant": "W", "codopant": "Sr", "share": 25}, "added_cations_1e14_per_cm2": {"Sr": 1.81, "W": 5.44}, "method": "Learned potentials made this structure. NEP89 quenched the two films, and PET-MAD relaxed them, and then, with every mass set to 25 u, melted the middle of the stack at 5000 K, held it at 3200 K for 4.5 ps, cooled it to 1400 K in 9 ps and then to 100 K, and relaxed it. r²SCAN at 500 eV (PAW, Γ point, dipole correction) then relaxed it for up to 12 steps, towards 0.12 eV/Å. Atoms tagged 0 stayed where the potentials put them, and those tagged 2 moved as one body. The undoped stacks' and crystalline oxides' values were calculated beforehand in the DFT code, with the same PAW files. A threshold shift is the vacuum step of a blank, which is the same stack with a layer of HfO₂, less this stack's.", "check_against_measurements": "This method missed its check: for six elements, differences between mean shifts were 0.32 V off, where 0.25 was allowed and predicting no change gives 0.44. That supports a large change's direction, and not its size. The other quantities are unchecked. Measured with Sr alone, in other stacks: the most negative of five caps of unknown dose (Kirsch et al., Applied Physics Letters, 2008), whose shifts were 0.25 to 0.6 V in size (Sivasubramani et al., VLSI Symposium 2007). No measured shift was compared for W.", "limits": "There is no silicon channel, gate metal or fixed charge, and the layer was put at the interface by hand. The potentials have no explicit long-range electrostatics. PET-MAD's energies favour large dipoles more than r²SCAN's do, so it probably exaggerates differences between layers. The slab's free faces can set its gap. The melt's height is fixed by an assumed volume for each oxide, which the added thickness mostly repeats.", "note": "This is one small glass. Its step scatters from glass to glass by 0.6 to 1.2 V, depending on the layer, so only the mean of many is a prediction. A state's shares are as the DFT code divides it among the atoms, and another division would give other shares.", "zero_of_the_shifts": "The blank only adds HfO₂ to HfO₂, which should shift nothing, yet its vacuum step lies 0.26 ± 0.05 V from that of the stack with no layer, for an unknown cause. So the zero of these shifts is unsure by about that much, and those from the blank were mostly more negative than the measured ones.", "threshold_shift_of_all_cells_V": {"mean": -0.501, "standard_error": 0.077, "cells": 128, "mean_from_the_stack_with_no_layer": -0.236}, "r2SCAN": {"vacuum_step_hafnia_less_silica_eV": -2.133, "slab_gap_eV": 2.643, "highest_filled_state_shares": {"Si": 0.05, "O": 0.95, "Hf": 0.0, "W": 0.0, "Sr": 0.0}, "lowest_empty_state_shares": {"Si": 0.0, "O": 0.39, "Hf": 0.06, "W": 0.55, "Sr": 0.0}, "threshold_shift_V": 0.338, "largest_force_left_eV_per_angstrom": 0.099, "dopants": {"Sr": {"effective_coordination_number": 6.14, "oxygen_bond_angstrom": 2.58, "share_of_its_oxygens_on_Si": 0.42, "share_of_its_oxygens_on_Hf": 0.08}, "W": {"effective_coordination_number": 4.46, "oxygen_bond_angstrom": 1.836, "share_of_its_oxygens_on_Si": 0.09, "share_of_its_oxygens_on_Hf": 0.48}}, "Si_O_Si_bridges": 47, "oxygens_on_one_Si": 3, "O_O_bonds": 0}, "structure_from_the_learned_potentials": {"cell_angstrom": [10.5, 10.5, 30.0], "elements": "Si O O Si O O Si O O O O O O O O O O O Si Si O Si O O O O Si Si O O Si O O Si Si O Si O Si Si O O O O Si Si O O O O O O O Si Si O O O Si Si Si O O Si O O O Si O O O Si O O O O Hf O O O O Hf O O O O Hf O O O O O O Hf O Hf O O Hf O O O O Hf Hf Hf Hf Hf O Hf Hf Hf Hf O Hf Hf Hf O Hf O O O O Hf O Hf O O O O O O O O O O Hf O O Hf O Hf O O O O O O O O O W O O O O W O O O W O O Sr O O W W O O Sr W", "tags": "0010011010001101100100001001101110110010011110000110110111001001011101011112112111121122221212222122122211212111212211221112211122121222112221121111111111111111111111111111", "positions_angstrom": [[9.808, 4.388, 5.915], [6.827, 3.411, 7.709], [9.76, 6.008, 11.806], [0.954, 9.727, 6.362], [6.502, 7.398, 5.366], [4.904, 6.993, 9.836], [3.002, 4.523, 9.124], [2.878, 5.903, 8.271], [8.671, 7.411, 9.687], [0.759, 0.532, 5.377], [5.803, 4.938, 5.918], [9.678, 7.114, 7.37], [5.69, 5.849, 12.164], [5.614, 3.32, 12.679], [9.866, 4.404, 7.53], [2.954, 8.354, 8.996], [6.399, 0.878, 12.474], [4.779, 7.23, 7.203], [6.358, 0.833, 6.35], [9.906, 10.118, 10.583], [8.28, 4.0, 5.521], [10.03, 7.358, 5.807], [0.396, 3.266, 5.422], [7.738, 0.859, 7.249], [6.186, 4.755, 9.909], [0.888, 8.255, 5.681], [6.811, 3.658, 6.112], [10.113, 7.138, 10.634], [2.892, 9.856, 11.159], [4.859, 0.7, 7.066], [0.04, 4.594, 8.988], [1.243, 7.649, 10.988], [1.631, 1.845, 10.964], [3.263, 0.778, 7.501], [5.843, 3.475, 8.99], [3.614, 4.878, 10.637], [3.914, 7.117, 8.546], [10.159, 9.804, 7.384], [5.616, 2.042, 11.631], [6.037, 6.415, 6.561], [4.265, 3.652, 8.528], [9.919, 0.742, 11.786], [6.06, 2.25, 10.091], [1.534, 3.869, 9.051], [5.08, 5.646, 10.688], [0.844, 1.93, 6.227], [7.196, 6.24, 7.72], [6.655, 10.052, 5.369], [10.175, 5.834, 5.24], [1.305, 1.245, 13.496], [0.262, 6.097, 9.464], [2.39, 1.992, 6.79], [0.813, 9.877, 9.778], [2.918, 0.914, 10.68], [7.415, 8.677, 5.764], [9.612, 8.743, 11.409], [9.519, 3.936, 10.091], [3.292, 0.968, 9.112], [9.21, 0.554, 7.896], [8.287, 7.394, 8.138], [0.578, 1.846, 12.224], [6.299, 2.237, 5.506], [8.869, 8.301, 5.119], [2.007, 8.829, 10.224], [10.222, 1.77, 7.427], [7.964, 4.225, 12.3], [4.052, 1.612, 11.654], [6.553, 4.682, 12.914], [7.6, 8.695, 7.406], [8.925, 0.262, 9.462], [2.43, 9.941, 7.03], [9.449, 4.414, 11.656], [4.911, 2.381, 18.743], [4.611, 6.988, 16.5], [2.826, 7.478, 19.962], [6.325, 8.964, 24.87], [6.318, 3.983, 19.454], [2.846, 5.391, 21.27], [2.827, 8.967, 24.872], [0.856, 0.233, 18.961], [1.017, 5.007, 19.447], [9.732, 9.472, 19.371], [7.973, 0.039, 14.731], [4.572, 6.561, 22.867], [1.224, 3.267, 15.239], [1.517, 8.266, 18.07], [4.57, 2.564, 24.443], [9.823, 6.525, 24.828], [1.074, 9.286, 23.058], [2.823, 3.712, 24.881], [7.897, 5.368, 19.31], [6.321, 1.271, 24.814], [4.498, 10.413, 19.336], [2.824, 10.401, 23.338], [1.066, 1.316, 22.858], [6.326, 10.402, 23.341], [4.569, 1.311, 22.858], [6.364, 7.923, 20.956], [9.825, 10.405, 23.344], [9.825, 8.969, 24.876], [9.742, 5.419, 21.18], [4.574, 9.284, 23.052], [8.074, 1.315, 22.862], [4.575, 7.818, 24.448], [1.137, 1.275, 20.728], [8.091, 1.578, 20.725], [1.071, 2.563, 24.448], [2.859, 4.235, 19.284], [6.318, 3.712, 24.871], [1.079, 6.514, 20.787], [8.075, 6.79, 20.703], [9.584, 4.213, 19.256], [8.076, 7.818, 24.449], [6.339, 5.383, 21.219], [6.322, 5.152, 23.347], [2.822, 5.153, 23.354], [4.706, 6.677, 20.769], [5.175, 1.12, 15.307], [1.074, 7.82, 24.453], [9.822, 1.273, 24.819], [5.72, 9.058, 14.085], [10.05, 2.649, 20.549], [9.575, 7.459, 15.219], [9.824, 5.155, 23.355], [8.077, 6.564, 22.866], [4.616, 0.709, 17.472], [10.075, 7.883, 20.581], [6.327, 0.144, 21.141], [8.074, 4.038, 23.061], [8.078, 9.286, 23.056], [9.862, 0.133, 21.198], [2.824, 6.524, 24.824], [0.199, 0.735, 16.342], [2.82, 1.27, 24.809], [1.073, 4.039, 23.066], [6.327, 6.522, 24.819], [6.382, 9.394, 19.38], [10.178, 3.201, 17.574], [4.569, 4.035, 23.056], [8.072, 2.566, 24.448], [9.821, 3.714, 24.88], [4.537, 1.376, 20.705], [2.74, 2.609, 20.467], [1.07, 6.566, 22.87], [4.62, 5.151, 19.418], [6.14, 4.532, 17.321], [10.442, 3.347, 12.409], [2.36, 3.137, 17.722], [6.71, 5.194, 14.439], [2.799, 0.212, 21.295], [1.415, 9.049, 15.366], [8.948, 7.367, 16.837], [7.251, 6.89, 16.492], [6.172, 10.091, 17.465], [9.87, 9.055, 17.328], [2.752, 5.944, 17.751], [1.022, 2.401, 16.707], [9.742, 6.008, 17.616], [4.984, 7.77, 18.921], [8.102, 0.135, 19.33], [6.311, 0.149, 14.216], [4.333, 4.563, 15.322], [2.543, 0.94, 16.676], [3.305, 2.58, 14.091], [7.991, 2.87, 19.139], [6.242, 2.65, 20.981], [3.338, 7.576, 18.041], [1.428, 9.799, 16.906], [3.399, 9.309, 17.119], [8.08, 8.096, 18.985], [10.118, 9.616, 13.837], [5.622, 5.56, 15.99]]}, "structure_after_r2SCAN": {"cell_angstrom": [10.5, 10.5, 30.0], "elements": "Si O O Si O O Si O O O O O O O O O O O Si Si O Si O O O O Si Si O O Si O O Si Si O Si O Si Si O O O O Si Si O O O O O O O Si Si O O O Si Si Si O O Si O O O Si O O O Si O O O O Hf O O O O Hf O O O O Hf O O O O O O Hf O Hf O O Hf O O O O Hf Hf Hf Hf Hf O Hf Hf Hf Hf O Hf Hf Hf O Hf O O O O Hf O Hf O O O O O O O O O O Hf O O Hf O Hf O O O O O O O O O W O O O O W O O O W O O Sr O O W W O O Sr W", "tags": "0010011010001101100100001001101110110010011110000110110111001001011101011112112111121122221212222122122211212111212211221112211122121222112221121111111111111111111111111111", "positions_angstrom": [[9.808, 4.388, 5.915], [6.827, 3.411, 7.709], [9.783, 5.971, 11.796], [0.954, 9.727, 6.362], [6.502, 7.398, 5.366], [4.903, 6.974, 9.839], [3.002, 4.52, 9.115], [2.878, 5.903, 8.271], [8.67, 7.385, 9.687], [0.759, 0.532, 5.377], [5.803, 4.938, 5.918], [9.678, 7.114, 7.37], [5.694, 5.787, 12.166], [5.672, 3.233, 12.618], [9.866, 4.404, 7.53], [2.957, 8.35, 9.002], [6.455, 0.779, 12.351], [4.779, 7.23, 7.203], [6.358, 0.833, 6.35], [9.901, 10.096, 10.571], [8.28, 4.0, 5.521], [10.03, 7.358, 5.807], [0.396, 3.266, 5.422], [7.738, 0.859, 7.249], [6.177, 4.722, 9.922], [0.888, 8.255, 5.681], [6.811, 3.658, 6.112], [10.113, 7.114, 10.629], [2.873, 9.838, 11.162], [4.859, 0.7, 7.066], [0.06, 4.587, 8.972], [1.24, 7.634, 11.002], [1.655, 1.839, 10.943], [3.263, 0.778, 7.501], [5.841, 3.461, 8.978], [3.599, 4.87, 10.635], [3.914, 7.117, 8.546], [10.159, 9.804, 7.384], [5.659, 1.963, 11.562], [6.037, 6.415, 6.561], [4.265, 3.652, 8.528], [9.945, 0.717, 11.771], [6.075, 2.202, 10.026], [1.546, 3.856, 9.022], [5.07, 5.624, 10.688], [0.844, 1.93, 6.227], [7.196, 6.24, 7.72], [6.655, 10.052, 5.369], [10.175, 5.834, 5.24], [1.358, 1.179, 13.443], [0.275, 6.091, 9.453], [2.39, 1.992, 6.79], [0.804, 9.846, 9.765], [2.926, 0.887, 10.667], [7.415, 8.677, 5.764], [9.607, 8.722, 11.393], [9.571, 3.9, 10.076], [3.302, 0.948, 9.107], [9.21, 0.554, 7.896], [8.287, 7.394, 8.138], [0.606, 1.815, 12.203], [6.299, 2.237, 5.506], [8.869, 8.301, 5.119], [1.998, 8.808, 10.223], [10.222, 1.77, 7.427], [7.993, 4.161, 12.203], [4.088, 1.561, 11.62], [6.596, 4.602, 12.833], [7.6, 8.695, 7.406], [8.922, 0.254, 9.461], [2.43, 9.941, 7.03], [9.494, 4.376, 11.631], [5.081, 2.156, 18.611], [4.743, 6.855, 16.364], [3.002, 7.257, 19.825], [6.527, 8.729, 24.718], [6.508, 3.752, 19.311], [3.036, 5.157, 21.123], [3.029, 8.732, 24.72], [1.058, 0.001, 18.81], [1.206, 4.776, 19.308], [9.92, 9.256, 19.228], [8.059, -0.113, 14.584], [4.774, 6.326, 22.716], [1.36, 3.164, 15.174], [1.7, 8.0, 17.872], [4.772, 2.328, 24.292], [10.025, 6.29, 24.677], [1.275, 9.051, 22.907], [3.025, 3.477, 24.729], [8.096, 5.142, 19.17], [6.523, 1.035, 24.663], [4.699, 10.189, 19.202], [3.026, 10.166, 23.186], [1.268, 1.08, 22.707], [6.527, 10.166, 23.19], [4.771, 1.076, 22.706], [6.582, 7.692, 20.787], [10.027, 10.17, 23.193], [10.027, 8.734, 24.724], [9.94, 5.183, 21.04], [4.776, 9.049, 22.901], [8.276, 1.079, 22.71], [4.777, 7.582, 24.296], [1.341, 1.034, 20.584], [8.275, 1.34, 20.58], [1.273, 2.328, 24.297], [3.048, 3.999, 19.153], [6.52, 3.477, 24.72], [1.285, 6.284, 20.635], [8.281, 6.562, 20.55], [9.775, 3.976, 19.141], [8.278, 7.582, 24.297], [6.538, 5.158, 21.075], [6.524, 4.917, 23.196], [3.024, 4.918, 23.202], [4.907, 6.448, 20.623], [5.289, 0.965, 15.205], [1.276, 7.584, 24.302], [10.024, 1.038, 24.667], [5.793, 8.927, 13.917], [10.237, 2.402, 20.421], [9.661, 7.334, 15.115], [10.026, 4.92, 23.203], [8.279, 6.328, 22.715], [4.773, 0.49, 17.318], [10.262, 7.638, 20.408], [6.529, -0.092, 20.994], [8.276, 3.802, 22.91], [8.28, 9.051, 22.904], [10.063, -0.116, 21.048], [3.026, 6.289, 24.673], [0.355, 0.522, 16.186], [3.021, 1.035, 24.658], [1.275, 3.804, 22.915], [6.529, 6.286, 24.667], [6.56, 9.176, 19.213], [10.335, 2.953, 17.474], [4.771, 3.799, 22.904], [8.274, 2.331, 24.297], [10.023, 3.479, 24.729], [4.725, 1.148, 20.557], [2.924, 2.372, 20.343], [1.272, 6.331, 22.719], [4.808, 4.906, 19.305], [6.307, 4.329, 17.205], [10.475, 3.314, 12.41], [2.512, 2.874, 17.625], [6.822, 5.066, 14.363], [2.993, -0.035, 21.142], [1.603, 8.862, 15.209], [9.086, 7.171, 16.746], [7.382, 6.682, 16.428], [6.341, 9.89, 17.309], [10.077, 8.859, 17.2], [2.951, 5.696, 17.644], [1.176, 2.19, 16.576], [9.925, 5.802, 17.448], [5.152, 7.546, 18.793], [8.29, -0.091, 19.178], [6.399, 0.007, 14.074], [4.466, 4.399, 15.261], [2.686, 0.74, 16.502], [3.41, 2.495, 14.001], [8.18, 2.64, 19.016], [6.431, 2.416, 20.843], [3.515, 7.346, 17.88], [1.596, 9.589, 16.758], [3.562, 9.132, 17.019], [8.286, 7.875, 18.794], [10.241, 9.526, 13.783], [5.763, 5.389, 15.908]]}, "run_times": ["melt and quench of 2 cells with the learned potential PET-MAD, 64 runs (172 atoms): 2,326 to 5,954 s each on 4 vCPUs (AMD EPYC, Intel Xeon).", "r²SCAN relaxation, 128 runs (172 atoms): 147 to 1,812 s each on 16 vCPUs (AMD EPYC, Intel Xeon).", "HSE06 single point, 4 runs (172 atoms): 486 to 867 s each on 16 vCPUs (AMD EPYC, Intel Xeon)."]}